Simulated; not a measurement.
{"what": "Modifying a surface, as before an etch: added HF, on bare amorphous Al₂O₃", "coverage": "16 HF molecules in the cell, which is 14.4 per nm²", "series": "The coverage changes, through 1, 3, 6, 8, 11 and 16 in the cell.", "method": "Plane-wave PAW DFT in our DFT code, with a smooth cutoff centred on 570 eV, a Γ-centred 2×2 mesh, a dipole correction, and Gaussian smearing of 0.02 eV, extrapolated to zero. Slabs and gases were relaxed in r²SCAN+rVV10. RPBE, rev-vdW-DF2 and HSE06 are single points on the r²SCAN+rVV10 structures and lattice, and of those only rev-vdW-DF2 has dispersion. The cell keeps the untreated lattice, so a modified layer can be strained. Energies have no zero-point, thermal or spin–orbit terms, and none is a barrier. Each slab's energy had a search for lower electronic states, spin-polarised ones included (a lighter one in HSE06). Each gas is the lowest of a few shapes, in each functional's own lowest spin, which needn't be the measured ground state.", "starting_surface": "Al₃₆H₆O₅₇, over 110.9 Å². The slab was cut from a glass that the learned potential PET-MAD-S 1.6 quenched from the melt, and that r²SCAN+rVV10 relaxed to zero stress. Its lower part is held, and carries three split water molecules. That potential placed the water, and annealed the slab, and r²SCAN+rVV10 then chose among several forms. This is one patch of 1.1 nm² of one glass, whose sites differ from each other and from other patches'.", "search": "Basin hopping with short anneals, on the learned potentials PET-MAD-XS and PET-MAD-S (1.6), which have no spin, tried 9,190 structures, with the added atoms on the surface, in its bonds and beneath it. From the lowest, 200 more were tried on another learned potential. The lowest structures with other added elements were also tried here, first on a learned potential. The surface's own atoms could move, but none was added or lost. A structure didn't count if a molecule had come off (but for a hydride that hydrogen bonds hold), if two like added atoms had bonded, if one lay among the held atoms, or if it stood over 6 Å above the starting top. DFT calculated 20 of them and relaxed 14, with PET-MAD-S choosing the optimiser's steps. The lowest in this cell needn't be the real surface's form, nor one that it can reach.", "known_errors": "This surface's values haven't been checked against measurements. On elemental metals, r²SCAN+rVV10 overbound 14 measured adatoms by a mean 12% of their bonds (0.41 eV), and RPBE erred by 5%. Against nine measured enthalpies of reactions among main-group gases, the bare electronic energies were off by a mean 2% (0.16 eV) in r²SCAN+rVV10, 8% in RPBE, 5% in rev-vdW-DF2 and 2% in HSE06. Against four of tungsten's fluorides, which also lack spin–orbit coupling, r²SCAN+rVV10 overbound by a mean 7% (0.9 eV). Removal energies haven't been checked against measurements, and aren't etch rates. They can jump by several eV between coverages, with how well the hole heals. Of about 1,600 whose remaining atoms another calculation also reached, a fifth were over 10% lower with the rest in its lowest known form. RPBE's removal energies can be far below the others'. In one test each on Si, TiN and HfO₂, relaxing the slabs in RPBE at its own volume raised them by 1, 5 and 19% (up to 0.65 eV), which closed under a fifth of that difference. A second search, twice as hard and from another seed, ended over 0.05 eV a cell above or below the first in 3 of 78 plain overlayers, and in 33 of 76 rebuilt layers. Those 33 differed by a median 3% of the mean reaction energy (0.04 eV), and four by over 10%. On the same structures and one k-point, VASP differed from our DFT code by a mean 0.7% in both 173 reaction energies (0.01 eV) and 100 removal energies (0.03 eV). Lower structures can still have been missed. A rebuilt layer's shift of levels depends on the structure that its search ended in, which all the methods share. In 76 such layers a second search moved it by a mean 22% (0.24 eV) in r²SCAN+rVV10, and by up to 2 eV, with a change of sign. It moved 78 plain overlayers' shifts by a mean 4%, and seven of those by 0.05 to 0.5 eV.", "doubts": ["Some of these results are doubtful; see the notes after them."], "lowest_structure_in_r²SCAN+rVV10": "Back bonds broken in the cell: 18. Added atoms that lie beneath a neighbour, other than H on N, O or a halogen: 5. Atoms other than H, N, O, S and halogens that lie over 1.2 Å from the starting places that they best match: 5 Al (up to 4.4 Å; 4 lifted by over 1.5 Å, and at most 2.6). Still whole: 0 of the 16 HF. New bonds among the surface's own atoms: 7 Al–O. Formed, and still on the surface: 4 H₂O (3 bonded to an atom of the surface).", "reaction_energies_eV (negative is downhill)": [{"reaction": "HF(g) → HF(surface, split or whole)", "mean_from_the_starting_surface": {"r²SCAN+rVV10": -1.51, "RPBE": -0.97, "rev-vdW-DF2": -1.33, "HSE06": -1.26}, "methods_on_its_sign": "they agree", "mean_from_11_to_16_in_the_cell": {"r²SCAN+rVV10": -1.25, "RPBE": -0.69, "rev-vdW-DF2": -1.08, "HSE06": -1.0}}], "taking_off_an_atom": {"about": "The energy to take one atom of the surface into the gas, alone or with ligands from within 5 Å. PET-MAD-S ranked up to 12 unlike atoms that have enough within that reach, mostly with only their own and the nearest others, and DFT relaxed what the easiest of those left behind. That had no further search, so each value is an upper bound on its reaction's energy in this cell. A lone atom was taken from a modified site. Bonds and moves are net changes, since a like atom can drop into the hole. Only these products were tried.", "from_this_surface": [{"leaves_as": "AlF₃(g)", "its_unpaired_electrons_in_r²SCAN+rVV10": 0, "energy_eV": {"r²SCAN+rVV10": 3.15, "RPBE": 1.92, "rev-vdW-DF2": 2.77, "HSE06": 2.53}, "methods_on_the_sign": "they agree", "bonds_cut": {"Al–F": 2}, "its_ligands": "It had 3 of its 3 ligands already.", "atoms_tried": 5, "largest_move_of_the_rest_Å": 1.25}, {"leaves_as": "H₂O(g)", "its_unpaired_electrons_in_r²SCAN+rVV10": 0, "energy_eV": {"r²SCAN+rVV10": 0.92, "RPBE": 0.22, "rev-vdW-DF2": 0.78, "HSE06": 0.64}, "methods_on_the_sign": "they agree", "its_ligands": "It had 2 of its 2 ligands already.", "atoms_tried": 11, "largest_move_of_the_rest_Å": 0.7}]}, "the_modified_layer": {"about": "All in r²SCAN+rVV10, as means over each group. For the surface's own atoms, two numbers are the values before and after the modification. Bonds are judged by distance. A back bond joins two of the starting surface's atoms, other than H and terminal groups, and counts as broken once it's 25% longer or another atom has gone into it. ICOHP (more negative for a stronger covalent bond, and not a bond energy) and the bond order ICOBI come from our DFT code's own, still provisional projection, and compare only between bonds of the same elements. Bader's charges are left out where their basins are in doubt. Löwdin's depend on the projection, and show only trends.", "added_atoms": [{"atoms": "7 F, bonded to 1 Al", "height_over_those_Å": 0.8, "Bader_charge_e": -0.87, "Löwdin_charge_e": -0.54, "F–Al": {"length_Å": 1.687, "range_Å": [1.66, 1.73], "ICOHP_eV": -7.07, "ICOBI": 0.56}}, {"atoms": "4 F, bonded to 2 Al, with at least one of those over 0.6 Å above it", "height_over_those_Å": 0.05, "Bader_charge_e": -0.91, "Löwdin_charge_e": -0.47, "F–Al": {"length_Å": 1.845, "range_Å": [1.7, 2.04], "ICOHP_eV": -5.07, "ICOBI": 0.37}}, {"atoms": "3 F, bonded to 2 Al", "height_over_those_Å": 0.69, "Bader_charge_e": -0.9, "Löwdin_charge_e": -0.48, "F–Al": {"length_Å": 1.874, "range_Å": [1.69, 2.11], "ICOHP_eV": -4.78, "ICOBI": 0.35}}, {"atoms": "1 F, bonded to 3 Al, with at least one of those over 0.6 Å above it", "height_over_those_Å": -0.04, "Bader_charge_e": -0.92, "Löwdin_charge_e": -0.46, "F–Al": {"length_Å": 2.064, "range_Å": [1.77, 2.22], "ICOHP_eV": -3.17, "ICOBI": 0.23}}, {"atoms": "1 F, bonded to 3 Al", "height_over_those_Å": 0.0, "Bader_charge_e": -0.92, "Löwdin_charge_e": -0.45, "F–Al": {"length_Å": 1.982, "range_Å": [1.88, 2.13], "ICOHP_eV": -3.47, "ICOBI": 0.25}}, {"atoms": "16 H, bonded to 1 O", "height_over_those_Å": 0.3, "Bader_charge_e": 0.64, "Löwdin_charge_e": 0.41, "H–O": {"length_Å": 0.978, "range_Å": [0.96, 1.02], "ICOHP_eV": -9.27, "ICOBI": 0.74}}], "lowest_and_highest_added_atom_over_the_starting_top_Å": [-3.49, 2.29], "mean_distance_to_the_nearest_like_added_atom_Å": {"F": 2.64, "H": 1.99}, "the_surface's_atoms": [{"atoms": "9 Al, bonded to 1 F of the added atoms", "rise_Å": -0.06, "Bader_charge_e": [2.58, 2.6], "change_of_Löwdin_charge_e": 0.01, "back_bonds_an_atom": {"before": 4.4, "kept": 4.0, "broken": 0.4, "new": {"O": 0.1}}, "kept_back_bonds": {"to": "O", "length_Å": [1.818, 1.834], "ICOHP_eV": [-5.67, -5.63], "ICOBI": [0.516, 0.503]}}, {"atoms": "2 Al, bonded to 2 F of the added atoms", "rise_Å": 0.2, "Bader_charge_e": [2.58, 2.62], "change_of_Löwdin_charge_e": -0.03, "back_bonds_an_atom": {"before": 4.0, "kept": 4.0}, "kept_back_bonds": {"to": "O", "length_Å": [1.78, 1.871], "ICOHP_eV": [-6.1, -5.24], "ICOBI": [0.57, 0.439]}}, {"atoms": "2 lifted Al, bonded to 2 F of the added atoms", "rise_Å": 1.71, "Bader_charge_e": [2.58, 2.62], "change_of_Löwdin_charge_e": 0.08, "back_bonds_an_atom": {"before": 4.5, "kept": 2.0, "broken": 2.5, "new": {"O": 1.0}}, "kept_back_bonds": {"to": "O", "length_Å": [1.754, 1.842], "ICOHP_eV": [-6.52, -5.31], "ICOBI": [0.599, 0.473]}}, {"atoms": "1 Al, bonded to 3 F of the added atoms", "rise_Å": -0.26, "Bader_charge_e": [2.57, 2.62], "change_of_Löwdin_charge_e": 0.06, "back_bonds_an_atom": {"before": 4.0, "kept": 2.0, "broken": 2.0}, "kept_back_bonds": {"to": "O", "length_Å": [1.714, 1.757], "ICOHP_eV": [-7.08, -6.24], "ICOBI": [0.674, 0.561]}}, {"atoms": "1 lifted Al, bonded to 3 F of the added atoms", "rise_Å": 2.55, "Bader_charge_e": [2.57, 2.62], "change_of_Löwdin_charge_e": 0.11, "back_bonds_an_atom": {"before": 4.0, "kept": 1.0, "broken": 3.0, "new": {"O": 1.0}}, "kept_back_bonds": {"to": "O", "length_Å": [1.759, 1.857], "ICOHP_eV": [-6.46, -5.21], "ICOBI": [0.625, 0.461]}}, {"atoms": "1 lifted Al, bonded to 4 F of the added atoms", "rise_Å": 2.45, "Bader_charge_e": [2.56, 2.63], "change_of_Löwdin_charge_e": 0.24, "back_bonds_an_atom": {"before": 4.0, "kept": 0.0, "broken": 4.0}}, {"atoms": "8 O, bonded to 1 H of the added atoms", "rise_Å": 0.17, "Bader_charge_e": [-1.71, -1.5], "change_of_Löwdin_charge_e": 0.11, "back_bonds_an_atom": {"before": 2.8, "kept": 1.9, "broken": 0.9, "new": {"Al": 0.1}}, "kept_back_bonds": {"to": "Al", "length_Å": [1.767, 1.853], "ICOHP_eV": [-6.37, -5.31], "ICOBI": [0.606, 0.459]}}, {"atoms": "4 lifted O, bonded to 2 H of the added atoms", "rise_Å": 3.1, "Bader_charge_e": [-1.71, -1.29], "change_of_Löwdin_charge_e": 0.2, "back_bonds_an_atom": {"before": 2.5, "kept": 0.5, "broken": 2.0, "new": {"Al": 0.2}}, "kept_back_bonds": {"to": "Al", "length_Å": [1.703, 1.948], "ICOHP_eV": [-7.42, -4.52], "ICOBI": [0.734, 0.378]}}], "broken_back_bonds_in_the_cell": 18, "held_by_hydrogen_bonds_alone": {"H₂O": 1}}, "levels_eV": {"about": "The edges are the highest filled and lowest empty levels on the mesh, from the vacuum over the top face. The whole slab's are often states of its untreated back, so the upper half's take only levels with a third or more of their weight above about the starting slab's middle, and can jump by 1 eV or more as a level crosses that share. They are a thin slab's, which may be surface states, and aren't the bulk's ionisation energy or electron affinity.", "edges": {"r²SCAN+rVV10": {"before": {"whole_slab": [-7.21, -2.87], "upper_half": [-7.21, -2.87]}, "after": {"whole_slab": [-7.32, -2.6], "upper_half": [-7.36, -1.89]}}, "HSE06": {"before": {"whole_slab": [-8.04, -2.64], "upper_half": [-8.04, -2.64]}, "after": {"whole_slab": [-8.19, -2.43], "upper_half": [-8.25, -1.77]}}}, "rise_of_the_vacuum_level_over_the_held_atoms'_potential": {"r²SCAN+rVV10": -0.07, "RPBE": -0.03, "rev-vdW-DF2": -0.1, "HSE06": -0.02}}, "other_structures": {"others_that_r²SCAN+rVV10_relaxed_to_within_0.01_to_0.2_eV_a_cell": 6, "some_with_other_sites_or_bonds (which needn't be the next lowest)": [{"r²SCAN+rVV10_energy_above_this_one_eV_a_cell": 6.25, "added_atoms": "9 H bonded to 1 F; 7 H bonded to 1 O; 6 F bonded to 1 H; 4 F bonded to 1 Al; 3 F bonded to 1 Al and 1 H; 2 F bonded to 2 Al; 1 F bonded to 3 Al. Broken bonds of the surface's own: 0. New ones: 2."}]}, "structure": {"about": "Relaxed in r²SCAN+rVV10, in Cartesian Å, and without its 35 deepest atoms.", "cell": [[10.363, 0.0, 0.0], [-0.074, 10.699, 0.0], [0.0, 0.0, 30.0]], "added": ["F 0.35 1.16 14.38", "H 0.67 6.27 14.01", "F 9.64 4.93 13.96", "F 2.75 10.69 13.70", "H 9.18 1.33 13.65", "H 2.11 5.88 13.63", "F 3.41 4.91 13.60", "F 6.95 5.51 13.45", "H 5.59 0.90 13.40", "H 5.60 10.04 13.30", "H 2.77 7.74 13.24", "F 2.37 2.64 13.19", "H 3.10 9.25 13.02", "F 4.88 2.54 12.95", "F 8.32 9.56 12.60", "H 8.70 2.37 12.56", "H 8.72 7.79 12.35", "H 5.83 5.04 12.26", "H 1.00 7.56 12.06", "F 0.94 0.82 11.81", "H 6.09 2.18 11.72", "H 7.56 3.81 11.31", "H 0.57 3.08 11.12", "F 2.99 9.97 10.80", "F 8.94 0.57 10.67", "H 0.66 9.49 10.63", "F 4.30 1.67 10.43", "F 4.73 8.10 10.37", "H 7.36 6.26 10.25", "F 8.08 3.17 9.15", "F 1.67 3.50 8.80", "F 4.21 3.33 8.60"], "others": ["O 1.48 6.63 13.61", "Al 1.64 1.11 13.33", "O 6.20 0.15 13.32", "O 8.44 1.56 13.04", "Al 8.50 5.40 12.83", "O 3.28 8.35 12.67", "Al 3.83 3.80 12.40", "O 9.08 6.91 12.10", "Al 7.61 0.23 11.89", "O 5.19 4.76 11.57", "O 8.42 4.19 11.53", "O 1.00 7.93 11.15", "O 6.67 1.69 11.12", "O 2.81 3.72 10.93", "O 3.20 6.38 10.86", "Al 2.90 8.19 10.77", "O 6.42 9.97 10.73", "O 6.63 6.81 10.70", "O 0.39 5.34 10.57", "O 10.31 2.76 10.46", "Al 4.96 6.17 10.39", "Al 9.83 6.92 10.39", "Al 2.08 5.19 10.17", "Al 6.79 8.43 9.96", "Al 5.70 0.67 9.92", "Al 0.23 1.07 9.90", "O 8.58 8.41 9.89", "O 0.47 9.98 9.79", "Al 9.47 4.26 9.78", "Al 2.96 2.57 9.57", "O 8.59 5.85 9.47", "O 2.01 1.15 9.35", "O 2.61 8.53 8.93", "Al 9.77 8.99 8.82", "Al 2.67 10.32 8.74", "O 5.19 5.80 8.68", "O 0.16 7.36 8.62", "O 4.46 10.61 8.62", "O 2.46 5.70 8.51", "O 6.87 0.70 8.51", "O 9.75 1.22 8.26", "O 6.31 8.44 8.16", "Al 1.88 7.25 8.04", "Al 8.11 1.83 8.03", "O 9.96 4.52 7.87", "Al 8.90 5.93 7.70", "Al 5.87 10.12 7.66", "Al 4.01 4.95 7.60", "O 9.97 9.60 7.25", "Al 5.88 6.84 7.18", "O 7.27 5.50 7.12", "O 1.94 10.63 6.96", "Al 0.95 4.02 6.78", "Al 0.23 0.58 6.74", "O 4.10 6.63 6.67", "O 2.73 4.05 6.62", "O 7.60 2.53 6.50", "O 9.01 7.10 6.36", "O 1.59 7.61 6.33", "O 0.80 2.33 6.24", "O 5.13 4.17 6.17", "Al 10.31 8.27 6.16", "Al 6.88 4.15 6.11", "O 5.97 10.43 5.97"]}, "notes_on_the_results": {"doubts": ["An added atom is bonded to a held one, so the slab is thin for this layer."]}, "run_times": ["r²SCAN+rVV10 relaxation of the starting surface in our DFT code, with other functionals' single points (99 atoms): 1,185 s on 16 vCPUs (Intel Xeon).", "r²SCAN+rVV10 relaxations of a gas in our DFT code, with other functionals' single points, 3 runs (2 to 4 atoms): 85 to 1,851 s each on 8 vCPUs (AMD EPYC).", "relaxations with the treatment undone, on the learned potential PET-MAD-S (1.6): 38 s on 16 vCPUs (Intel Xeon 6975P-C).", "HSE06 single points in our DFT code, from r²SCAN+rVV10's states (99 atoms): 407 s on 32 vCPUs (Intel Xeon).", "basin hopping on the learned potentials PET-MAD-XS and PET-MAD-S (1.6), 2 runs (131 atoms): 4,682 to 5,215 s each on 16 vCPUs (AMD EPYC).", "random changes to structures, with no calculation: 11 s on 4 vCPUs (AMD EPYC).", "relaxations with a learned potential, and not DFT, 4 runs (131 atoms): 3 to 32 s each on one shared H100.", "r²SCAN+rVV10 relaxations of a coverage's candidates in our DFT code, with other functionals' single points (131 atoms): 2,422 s on 16 vCPUs (Intel Xeon).", "r²SCAN+rVV10 relaxations of the surfaces that products leave behind, in our DFT code, with other functionals' single points (128 atoms): 2,237 s on 16 vCPUs (Intel Xeon).", "HSE06 single points in our DFT code, from r²SCAN+rVV10's states (131 atoms): 60 s on one H100."]}